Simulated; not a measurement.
{"formula": "Ta3Sn", "space_group": "Pm-3n", "property": "surface energy and work function", "of": {"face": "(1 1 0)", "termination": "half a plane of Sn, with Ta at 0.94 Å beneath it as cut"}, "method": {"name": "r²SCAN on a slab", "program": "dft", "known_error": "In our r²SCAN tests, work functions were 0.2 eV too low on average and up to 0.7 (37 faces of 16 crystals), and five elements' mean surface energies within 21% of measurement; compounds' are untested."}, "notes": ["The surface stress is rough: in our test on one face of a metal, it went from 0.8 to 1.9 N/m with the mesh and the thickness.", "The cut leaves half of one plane on each side, and a face that ends in a whole plane can have very different values.", "The slab is bare and stoichiometric. A learned potential (PET-OMat) chose its cut and starting positions, from which r²SCAN relaxed it. A reconstruction may have been missed, and no other thickness was tried.", "The values leave out spin–orbit coupling."], "values": {"surface_energy_J_per_m2": 2.27, "work_function_eV": 4.46, "tensile_surface_stress_averaged_over_directions_N_per_m": 3.4, "outer_atoms_move_out_from_slab_middle_A": {"Sn": -0.02}}, "structure": {"cell": {"a": 5.293}, "sites": [["Ta", "6c", 0.25, 0, 0.5], ["Sn", "2a", 0, 0, 0]], "relaxed_in": "r²SCAN", "starting_structure": "a measured one from the Crystallography Open Database", "slab": {"atoms": 24, "thickness_A": 11.2, "surface_cell": {"a": 5.29, "b": 7.49, "gamma": 90.0}}}, "ground_state": {"method": "r²SCAN", "program": "dft", "energy_above_hull_meV_per_atom": 0, "magnetic_order": "none"}, "notes_on_the_results": {"notes": ["The cut breaks 30.3 Ta–Sn (2.96 Å) and 25.2 Ta–Ta (2.65 to 3.24 Å) bonds per nm², for the two new faces together.", "Another cut of this face gives 2.22 J/m², as the mean of its two sides."]}, "run_times": {"this_property": ["The learned potential PET-OMat, first guess at the structure, which DFT may not use (8 atoms): 10 s on 4 vCPUs (AMD EPYC).", "The learned potential PET-OMat, screening and relaxations of candidate slabs, 3 runs (at most 112 atoms): from 38 s (1 face) to 2.2 min (8 faces) on 16 vCPUs, summing to 4.0 min.", "r²SCAN relaxation in a fixed cell, 5 runs (cell with vacuum): from 1.8 min (24 atoms, 35 k-points, 5 steps) to 5.5 min (48 atoms, 25 k-points, 5 steps) on 16 vCPUs (AMD EPYC), summing to 18 min.", "r²SCAN single point, 6 runs: from 17 s (16 atoms, 832 k-points) to 1.8 min (48 atoms, 64 k-points, cell with vacuum) on 16 vCPUs, summing to 6.5 min.", "r²SCAN single point, 3 runs (8 atoms): from 32 s (1,573 k-points) to 2.4 min (1,440 k-points) on 4 vCPUs (Intel Xeon), summing to 4.2 min.", "Together these used 7.8 vCPU-hours.", "These runs were for 5 cuts of its faces together."]}}